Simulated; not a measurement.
{"formula": "Na2BiF6", "space_group": "P4_2/mnm", "property": "electric field gradients and quadrupole couplings", "method": {"name": "r²SCAN", "program": "dft", "known_error": "In our tests on 74 crystals, none a known magnet or with a U, 83 quadrupole couplings lay typically 10% from the measured ones, but small ones can be far off, and in four salts with nearly degenerate d orbitals Fe's Mössbauer splittings were mostly 1.6 to 3 times too large."}, "notes": ["The gradients are for atoms at rest. Vzz is the tensor's principal value of largest size. A coupling is the size of eQVzz/h, for the isotope's tabulated quadrupole moment Q (Stone, IAEA, INDC(NDS)-0833, 2021, and for Bi arXiv:2503.19488). A site's number counts its element's sites in the structure's order. The gradients are calculated with harder PAW data than usual, which can change the gradients at elements other than Bi by about a tenth.", "Spin–orbit coupling is left out, which can move the gradients at and beside Bi. In our tests it moved some heavy elements' by next to nothing, and Bi's in Bi₂Se₃ by over half.", "The gradients are those of the magnetic state, whose order, uneven filling of the orbitals or slight distortion can give a site a gradient or an asymmetry that the structure's symmetry forbids. Where it makes a site's atoms differ, the largest is given. An NQR line leaves out the hyperfine field of that order, which would split it.", "The remaining notes are on the crystal's structure and ground state.", "r²SCAN can choose the wrong magnetic order, or give one to a crystal that really has none."], "caution": "Some of these results are doubtful; see the notes after them.", "values": {"sites": {"Na": {"Vzz_1e21_V_per_m2": 0.53, "asymmetry": 0.58, "isotope": "23Na", "quadrupole_coupling_size_MHz": 1.34, "highest_NQR_line_MHz": 0.709}, "Bi": {"Vzz_1e21_V_per_m2": -9.87, "asymmetry": 0.88, "Vzz_axis": "along c", "isotope": "209Bi", "quadrupole_coupling_size_MHz": 101, "highest_NQR_line_MHz": 15.7}, "F1": {"Vzz_1e21_V_per_m2": 11.4, "asymmetry": 0.11}, "F2": {"Vzz_1e21_V_per_m2": 11.6, "asymmetry": 0.15}}}, "structure": {"cell": {"a": 5.161, "c": 10.442}, "sites": [["Na", "4e", 0, 0, 0.3349], ["Bi", "2a", 0, 0, 0], ["F", "4f", 0.2933, 0.2933, 0], ["F", "8j", 0.3086, 0.3086, 0.3449]], "relaxed_in": "r²SCAN", "starting_structure": "a calculated one from the Open Quantum Materials Database"}, "ground_state": {"method": "r²SCAN", "program": "dft", "energy_above_hull_meV_per_atom": 61, "magnetic_order": "ferromagnetic", "kind_of_order_is_decided_in_this_method": false}, "notes_on_the_results": {"notes": ["By Löwdin's projections, Bi's p orbital along the axis of Vzz holds 0.45 electrons, and the two across it 0.43 each on average. These counts move charge from anions to cations, so they compare only between sites with like neighbours, and to about 0.03 electron. In our tests an imbalance of under 0.2 electron followed the gradient poorly.", "Where the asymmetry is near 1, Vzz's sign and axis say little.", "The remaining notes are on the crystal's structure and ground state.", "The magnetic order is undecided, since a rougher run with opposed spins, which are slight within the atomic spheres, ended near or below parallel spins and wasn't followed up.", "In r²SCAN, a gap as narrow as this crystal's is often half the real one, or less.", "By the formula's charges, its Bi has a partly filled s shell, so in the real crystal those ions may split into two valences, and have no moments. In our tests the lowest forms of BaBiO₃, SrBiO₃ and BiO₂ had two Bi sites and no moments."]}, "run_times": {"this_property": ["r²SCAN single point with electric field gradients (18 atoms, 150 k-points, spin-polarised, 800 eV cutoff): 43 s on 16 vCPUs (Intel Xeon).", "r²SCAN single point (18 atoms, 150 k-points, spin-polarised): 21 s on 16 vCPUs (Intel Xeon).", "Together these used 17 vCPU-minutes."]}}